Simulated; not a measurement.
{"formula": "PdPt4Au", "space_group": "P4/mmm", "property": "relaxed structure and formation energy", "method": {"name": "r²SCAN", "program": "dft", "known_error": "On alloys and other crystals with few anions or none in our tests, it missed measured formation enthalpies by 0.05 eV per atom and volumes by 1.5% on average. Its competing phases and elements may have used any of our builds. Put on one zero, their energies agreed within 0.13 meV per atom in nine of ten, but about one magnetic run in fifty ended in another state."}, "notes": ["A learned potential took the relaxation's first steps, and DFT finished it. No distortion of lower symmetry was looked for, except any that an order of spins or orbitals brings, so the crystal may be unstable against one.", "The values with spin–orbit coupling rest on a further run, with no atom moved and the spins started along c. All the others leave it out.", "The hull is built from a list of measured and predicted phases of these elements, in the same method. Most of those were relaxed by a learned potential and then loosely by DFT, which in a few left the potential's cell as it was.", "In our tests the cohesive energies of 22 transition metals missed by 0.4 eV per atom on average, and a compound carries its elements' errors in proportion.", "The states at the Fermi level are averaged over about 0.1 eV.", "A label such as Pt1 counts that element's sites, in the structure's order.", "The formation energy is relative to fcc Pd (ferromagnetic in r²SCAN, unlike the real metal; the moments lower that metal by about 10 meV per Pd atom), fcc Pt and fcc Au.", "Our list of phases has no other structure of this formula, so none was compared."], "caution": "Some of these results are doubtful; see the notes after them.", "values": {"formation_energy_eV_per_atom": 0.019, "energy_above_hull_meV_per_atom": 56, "cohesive_energy_eV_per_atom": 5.02, "band_gap_eV": 0.0, "states_at_fermi_level_per_eV_per_atom": 1.31, "unenhanced_sommerfeld_coefficient_mJ_per_K2_per_mol_of_atoms": 3.08, "density_g_per_cm3": 19.25, "volume_Å3_per_atom": 15.58, "magnetic_order": "ferromagnetic", "kind_of_order_is_decided_in_this_method": false, "net_moment_μB_per_formula_unit": 1.13, "formation_energy_with_spin_orbit_eV_per_atom": 0.012, "band_gap_with_spin_orbit_eV": 0.0, "dimensions_of_bonding": 3, "is_polar": false, "nearest_neighbours_Å": {"Pd–Pt": 2.77, "Pt–Pt": 2.78, "Au–Au": 2.79}, "neighbours": {"Pd": "8 Pt at 2.77 Å and 4 Pd at 2.79 Å [cuboctahedron]", "Pt1": "8 Pt (4 at 2.78 and 4 at 2.79 Å) and 4 Au at 2.88 Å [cuboctahedron]", "Pt2": "4 Pd at 2.77 Å and 8 Pt (4 at 2.78 and 4 at 2.79 Å) [cuboctahedron]", "Au": "4 Au at 2.79 Å and 8 Pt at 2.88 Å [cuboctahedron]"}, "lowest_mixture_of_other_formulas": [{"formula": "Pt", "share_of_atoms": 0.667}, {"formula": "PdAu", "space_group": "I4_1/amd", "share_of_atoms": 0.333, "formation_energy_eV_per_atom": -0.111, "structure_is_from": "our own calculations"}], "energy_above_that_mixture_meV_per_atom": 56}, "structure": {"cell": {"a": 2.791, "c": 11.997}, "sites": [["Pd", "1a", 0, 0, 0], ["Pt", "2g", 0, 0, 0.3249], ["Pt", "2h", 0.5, 0.5, 0.1616], ["Au", "1d", 0.5, 0.5, 0.5]], "relaxed_in": "r²SCAN", "before_relaxation": {"source": "a calculated one from the Alexandria database", "space_group": "P4/mmm", "cell": {"a": 2.814, "c": 12.088}, "sites": [["Pd", "1a", 0, 0, 0], ["Pt", "2g", 0, 0, 0.3247], ["Pt", "2h", 0.5, 0.5, 0.1615], ["Au", "1d", 0.5, 0.5, 0.5]]}}, "notes_on_the_results": {"notes": ["The magnetic order is undecided, since the lowest states are too close to rank with confidence. DFT often gives a metal weak moments that the real one lacks, so this one's may not be real.", "Its states at the Fermi level have no value with spin–orbit coupling, since the ground state and the further runs with it and without it don't all have the same net moment, which may or may not be the coupling's doing."]}, "run_times": {"relaxation_and_ground_state": ["The learned potential PET-MAD, first guess at the structure, which DFT may not use (6 atoms): 13 s on 4 vCPUs (AMD EPYC).", "r²SCAN single point, 19 runs: from 8 s (6 atoms, 324 k-points, light settings) to 57 s (12 atoms, 200 k-points, spin-polarised, light settings) on 4 vCPUs, summing to 8.5 min.", "r²SCAN single point, 2 runs (12 atoms, 200 k-points, spin-polarised, light settings): 12 to 18 s each on 16 vCPUs.", "r²SCAN relaxation, 4 runs (6 atoms, 5 steps): from 10 s (972 k-points) to 32 s (392 k-points, spin-polarised) on 16 vCPUs, summing to 69 s.", "r²SCAN single point with band energies (6 atoms, 972 k-points, bands at 238 k-points, spin-polarised): 17 s on 16 vCPUs (AMD EPYC).", "r²SCAN single point with density of states, 2 runs (6 atoms, 363 k-points, 2,904-point k-mesh for the density of states, spin-polarised): 17 to 19 s each on 16 vCPUs.", "r²SCAN+SOC single point with density of states (6 atoms, 363 k-points, 2,904-point k-mesh for the density of states): 33 s on 16 vCPUs (AMD EPYC).", "Together these used 84 vCPU-minutes."]}}